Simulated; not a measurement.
{"formula": "TlIn3S5", "space_group": "C2/m", "property": "surface energy and band edges", "of": {"face": "(0 0 1)", "terminations": ["S, with S at 0.20 Å and In at 0.34 Å beneath it as cut", "S, with TlIn at 1.61 Å beneath it as cut"]}, "method": {"name": "r²SCAN on a slab", "program": "dft"}, "notes": ["The cut breaks 7.6 In–S (2.69 to 2.72 Å) and 5.0 Tl–S (3.15 Å) bonds per nm², besides 5.0 In–S (3.10 Å) contacts, for the two new faces together.", "The slab's two sides differ, so its energy and stress are their means, and any pair of numbers is in the order of the terminations.", "The slab is bare and stoichiometric. A learned potential (PET-OMat) chose its cut.", "The values leave out spin–orbit coupling.", "The remaining notes are on the crystal's structure and ground state.", "The gap in r²SCAN is typically 20 to 30% too narrow, by our tests."], "caution": "Some of these results are doubtful; see the notes after them.", "values": {"mean_surface_energy_J_per_m2": null, "ionisation_energy_eV": null, "electron_affinity_eV": null}, "structure": {"cell": {"a": 20.585, "b": 3.86, "c": 12.926, "beta": 121.52}, "sites": [["Tl", "4i", 0.2372, 0, 0.2987], ["In", "2a", 0, 0, 0], ["In", "2c", 0, 0, 0.5], ["In", "4i", 0.3374, 0, 0.0986], ["In", "4i", 0.4537, 0, 0.6947], ["S", "4i", 0.0725, 0, 0.8894], ["S", "4i", 0.113, 0, 0.4498], ["S", "4i", 0.239, 0, 0.8709], ["S", "4i", 0.4128, 0, 0.8442], ["S", "4i", 0.4357, 0, 0.3435]], "relaxed_in": "r²SCAN", "starting_structure": "a measured one from the Crystallography Open Database", "slab": {"atoms": 36, "thickness_A": 22.0, "surface_cell": {"a": 3.86, "b": 10.47, "gamma": 100.6}}}, "ground_state": {"method": "r²SCAN", "program": "dft", "energy_above_hull_meV_per_atom": 0, "magnetic_order": "none"}, "notes_on_the_results": {"notes": ["As cut, the slab has an electric field inside, from a polar cut or from charge that passes between its sides, and it wasn't relaxed. Another termination of this face needn't have one. Such a field tilts a slab's levels, and makes its energy depend on its thickness. So its figures are unreliable, and none is given as a value."], "on_the_method": {"known_error": "None applies, since it gives no value."}}, "run_times": {"this_property": ["The learned potential PET-OMat, first guess at the structure, which DFT may not use (18 atoms): 11 s on 4 vCPUs (Intel Xeon).", "The learned potential PET-OMat, screening and relaxations of candidate slabs, 3 runs (at most 128 atoms): from 80 s (1 face) to 12 min (14 faces) on 16 vCPUs (AMD EPYC), summing to 15 min.", "r²SCAN single point, 16 runs: from 11 s (18 atoms, 52 k-points) to 2.1 min (54 atoms, 70 k-points, cell with vacuum) on 16 vCPUs (AMD EPYC), summing to 13 min.", "r²SCAN single point, 3 runs: from 18 s (18 atoms, 36 k-points) to 31 s (36 atoms, 4 k-points, cell with vacuum) on 4 vCPUs, summing to 70 s.", "r²SCAN relaxation in a fixed cell, 6 runs (cell with vacuum): from 31 s (36 atoms, 10 k-points, 7 steps) to 86 s (162 atoms, 2 k-points, 6 steps) on 16 vCPUs (AMD EPYC), summing to 5.7 min.", "r²SCAN single point with band energies, 3 runs (cell with vacuum): from 53 s (54 atoms, 12 k-points, bands at 21 k-points) to 5.2 min (162 atoms, 4 k-points, bands at 14 k-points) on 16 vCPUs (AMD EPYC), summing to 7.2 min.", "r²SCAN single point with band energies, 2 runs (18 atoms, 24 k-points, bands at 1 k-point): 12 s each on 4 vCPUs (AMD EPYC).", "HSE06 single point with band energies (18 atoms, 24 k-points, bands at 2 k-points): 33 s on 16 vCPUs (AMD EPYC).", "HSE06 single point, 3 runs (cell with vacuum): from 56 s (36 atoms, 4 k-points) to 2.1 min (108 atoms, 1 k-point) on 16 vCPUs (AMD EPYC), summing to 4.3 min.", "Together these used 12 vCPU-hours.", "These runs were for 5 cuts of its faces together."]}}